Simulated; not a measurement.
{"formula": "CaSi(BO3)2", "space_group": "R-3", "property": "point defect", "of": {"defect": "V on Ca's site"}, "method": {"name": "r²SCAN supercell at one k-point, searched from several starting structures in PBEsol, corrected for its size, and set against HSE06's band edges", "program": "VASP 6.6.1, with our DFT code for the band edges and the permittivity, and pydefect 0.10.1 for the correction", "known_error": "Twenty-nine levels of Ti to Cu, nearly all in tetrahedral semiconductors, were 0.2 eV from measured ones on average, but both in gaps of over 3.5 eV were 0.8 too high; formation energies were 0.5 eV off for Schottky and Frenkel pairs, nearly all in halides, and a like calculation of neutral oxygen vacancies was 0.8 eV off."}, "notes": ["Charges from +4 to −3 were calculated, in a supercell of 110 atoms whose images lie 10.6 Å apart. There, at one mean-value k-point, away from Γ, VASP relaxed 42 defect structures with PBEsol, and then, with r²SCAN, the best at each charge that the defect held. A relaxation stops, often at its first step in the second functional, once it is predicted to gain under 4 meV more in the first or 8 meV in the second, and that gain is counted. One that runs out of steps may have up to 50 meV left. The size correction (after Kumagai and Oba) uses a static permittivity of 7.3 to 9.0 by axis.", "Only the nearest neighbours are listed, so longer bonds may be left out.", "The remaining notes are on the crystal's structure and ground state.", "The gap in r²SCAN is typically 20 to 30% too narrow, by our tests."], "caution": "Some of these results are doubtful; see the notes after them.", "structure": {"cell": {"a": 4.616, "c": 15.314}, "sites": [["Ca", "3a", 0, 0, 0], ["Si", "3b", 0, 0, 0.5], ["B", "6c", 0, 0, 0.2307], ["O", "18f", 0.0102, 0.4048, 0.9016]], "relaxed_in": "r²SCAN", "starting_structure": "a calculated one from the Open Quantum Materials Database"}, "values": {"stable_charges": null, "transition_levels": null, "formation_energy_with_fermi_level_at_valence_band_top_eV": null, "formation_energy_with_fermi_level_in_mid_gap_eV": null}, "ground_state": {"method": "r²SCAN", "program": "our DFT code", "energy_above_hull_meV_per_atom": 68, "magnetic_order": "none"}, "notes_on_the_results": {"notes": ["The band edges are HSE06's, by our DFT code, 7.9 eV apart. Aligned by the mean electrostatic potential, HSE06's valence-band top lies 0.89 eV below r²SCAN's, and its conduction-band bottom 0.22 eV above r²SCAN's, whose gap is 6.74 eV with the supercell's settings. Unless it is said below, a deep level stays put while those edges move, so its depth changes by that edge's shift.", "The defect's levels aren't settled, since at a charge of +2 and +1 a run didn't finish or didn't settle.", "The study goes on without counting those runs of the defect, so none of the numbers below is settled. As the Fermi level rises through the gap, the defect's charge goes from +3 to +2, then +1, then 0, then −3. (+3/+2) lies 1.29 eV above the valence-band top and 6.56 eV below the conduction-band bottom. (+2/+1) lies 1.74 eV above the valence-band top and 6.12 eV below the conduction-band bottom. (+1/0) lies 3.14 eV above the valence-band top and 4.71 eV below the conduction-band bottom. (0/−3) lies 7.36 eV above the valence-band top and 0.49 eV below the conduction-band bottom. It takes more than one electron at once (negative U), and there the charge −1 lies 0.23 eV higher and −2 lies 0.35 eV higher.", "At a charge of +3, it has 6 O at 1.89 to 1.95 Å, where Ca had 6 O at 2.38 Å. At a charge of +2, with one unpaired electron and 86% of the atoms' spin on one V, it has 6 O at 1.84 to 2.17 Å, where Ca had 6 O at 2.38 Å. At a charge of +1, with two unpaired electrons and 94% of the atoms' spin on one V, it has 6 O at 2.17 Å, where Ca had 6 O at 2.38 Å. At a charge of 0, with three unpaired electrons and 98% of the atoms' spin on one V, it has 6 O at 2.29 Å, where Ca had 6 O at 2.38 Å. At a charge of −3, with two unpaired electrons and 91% of the atoms' spin on one V, it has 4 O at 1.98 to 2.31 Å and 2 B at 2.10 Å, where Ca had 6 O at 2.38 Å (of which 3 O are now 3.22 to 3.51 Å away), and lies 1.4 Å off the site.", "Formation energy, not settled: 0.87 eV with the Fermi level in mid-gap (−5.30 eV at the valence-band top and −0.60 eV at the conduction-band bottom), under the conditions of growth that favour the defect most, with chemical potentials, counted from the elements at 0 K, of −0.97 eV for V and −3.52 eV for Ca, in equilibrium with solid CaB₂O₄ from the Materials Project, solid CaSi₂B₂O₈ from the Materials Project, solid VB from the Materials Project, solid Ca₂B₆O₁₁ from the Materials Project and solid Ca₃V₂Si₃O₁₂ from the Materials Project. Where the energy is below zero, the defect would form until it had moved the Fermi level. These energies put the crystal 68 meV per atom above its competing phases of other formulas, so it is taken as level with them, which narrows the chemical potentials' range or fixes them.", "At a charge of +1 the defect can capture an electron from the conduction-band bottom, which frees 4.71 eV. Its luminescence isn't settled, since its levels aren't, so these numbers are only for information. The atoms then move, by 1.7 amu^½ Å in mass-weighted distance, and give 1.15 eV to phonons, so the emission peaks at 3.56 eV. Of that relaxation, 0.42 eV is the correction for the cell's size, mostly for the ions' polarisation beyond it. The motion and its forces are only those within the cell. By the forces that set off that motion, the phonons' mean energy is 87 meV, and so the Huang–Rhys factor is 13. That makes the band 0.74 eV wide at half its height in the cold, and 0.77 eV at 300 K. The two states' parabolas cross 2.8 eV up, which is the classical barrier to capture without light. Any error in HSE06's gap passes into these energies.", "At a charge of +3, +2, +1 and −2 at least one starting structure didn't settle, or rearranged the whole cell, and is left out. Where V has a partly filled d or f shell, its levels are less sure, since r²SCAN misplaces such a shell."]}, "run_times": {"this_property": ["Our DFT code, r²SCAN single point (10 atoms, 100 k-points): 5 s on 4 vCPUs (AMD EPYC).", "Our DFT code, HSE06 single point with band energies (10 atoms, 4×4×4 k-mesh, bands at 2 k-points): 29 s on 16 vCPUs (AMD EPYC).", "Our DFT code, r²SCAN single point with band energies (10 atoms, 200 k-points, bands at 4 k-points): 9 s on 4 vCPUs (AMD EPYC).", "Our DFT code, r²SCAN DFPT Γ-point phonons, permittivity and Born charges with their ground state (10 atoms, 100 k-points, further k-points of its own for the field's response): 13 s on 16 vCPUs (AMD EPYC).", "pydefect, finite-size charge corrections, 40 runs: 2 to 3 s each on 4 vCPUs, summing to 96 s.", "Its runs, timed or not, include those on the perfect crystal, and any on an element, but not those behind its hull of competing phases."]}}